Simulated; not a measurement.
{"formula": "Rh5Pt6Zn", "space_group": "Immm", "property": "magnetic ground state among collinear orders", "method": {"name": "r²SCAN", "program": "dft", "known_error": "On metals with no moment on V to Ni or in an f shell in our tests, it told rightly whether a magnet has a net moment or is an antiferromagnet in 4 of 7, gave moments to 7 of 18 that have no magnetic order, and made weak magnets' moments several times too large. Its competing phases and elements may have used any of our builds. Put on one zero, their energies agreed within 0.13 meV per atom in nine of ten, but about one magnetic run in fifty ended in another state."}, "notes": ["The moments are spins alone, and a site's is that within a sphere whose radius is about 0.4 of its atom's shortest bond.", "A label such as Rh1 counts that element's sites, in the structure's order.", "The values with spin–orbit coupling rest on a further run, with no atom moved and the spins started along c. All the others leave it out.", "The polarisation is averaged over about 0.1 eV.", "The magnetic orders were compared without spin–orbit coupling, which is strong on Rh, and can change which is lowest.", "r²SCAN can give a metal moments that are too large, or that the real one lacks, and can choose the wrong order."], "caution": "Some of these results are doubtful; see the notes after them.", "structure": {"cell": {"a": 3.87, "b": 7.767, "c": 11.579}, "sites": [["Rh", "2a", 0, 0, 0], ["Rh", "4i", 0, 0, 0.3332], ["Rh", "4j", 0.5, 0, 0.1644], ["Pt", "4h", 0, 0.2472, 0.5], ["Pt", "8l", 0, 0.2526, 0.1664], ["Zn", "2d", 0.5, 0, 0.5]], "relaxed_in": "r²SCAN", "starting_structure": "a calculated one from the Alexandria database"}, "values": {"magnetic_order": "ferromagnetic", "kind_of_order_is_decided_in_this_method": true, "net_moment_μB_per_formula_unit": 3.42, "magnetisation_T": 0.23, "site_moments_μB": {"Rh1": 0.84, "Rh2": 0.46, "Rh3": 0.28, "Pt1": 0.23, "Pt2": 0.19}, "spin_polarisation_at_fermi_level_percent": 3, "with_spin_orbit": {"sizes_of_spin_moments_μB": {"Rh": {"from": 0.2, "to": 0.61}, "Pt": 0.14}, "net_spin_moment_μB_per_formula_unit": 2.29}, "without_it_on_the_same_k_points": {"sizes_of_spin_moments_μB": {"Rh": {"from": 0.23, "to": 0.76}, "Pt": 0.17}, "net_spin_moment_μB_per_formula_unit": 2.87}, "list_of_orders": [{"order": "parallel spins", "energy_meV_per_magnetic_atom": 0}, {"order": "spins opposed in 1/3 of the Rh2–Rh2 pairs at 3.87 Å, none of the Rh1–Rh1 pairs at 3.87 Å and half of the Rh3–Rh3 pairs at 4.77 Å (0.2 to 0.7 μB on Rh)", "energy_meV_per_magnetic_atom": 6.6}, {"order": "spins opposed in none of the Rh1–Rh1 pairs at 3.87 Å and all of the Rh3–Rh3 pairs at 4.77 Å (0.2 to 0.7 μB on only 3/5 of the Rh)", "energy_meV_per_magnetic_atom": 8.1}]}, "ground_state": {"method": "r²SCAN", "program": "dft", "energy_above_hull_meV_per_atom": 24}, "notes_on_the_results": {"notes": ["By their coarse meshes of k-points, the list's energies can be several meV off.", "This is the lowest state found from 11 collinear starts. The list's distances and energies, per magnetic atom, are from rougher runs with fewer k-points, on the structure relaxed from parallel spins. With the two compared states relaxed and with the full k-points, the best other state of short period (spins opposed in none of the Rh1–Rh1 pairs at 3.87 Å and all of Rh3–Rh3 at 4.77 Å) lies 7.6 meV per magnetic atom higher. An order that turns over less often, as with two layers up and two down, or unevenly, as with one spin in four, lies closer to parallel spins, at +5.9 meV per magnetic atom with the full k-points, but isn't counted as the best other state. The list leaves out further states, from +12.7 up. The atoms that count as magnetic here are 3/5 of the Rh."]}}